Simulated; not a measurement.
{"material": "amorphous SiO₂/largely crystalline HfO₂ with an oxide layer of 50% B and 50% Dy", "family": "dipole layers between amorphous silica and largely crystalline hafnia", "design": {"dopant": "B", "codopant": "Dy", "share": 50}, "added_cations_1e14_per_cm2": {"B": 3.63, "Dy": 3.63}, "method": "Learned potentials made this structure. NEP89 quenched the two films, and PET-MAD relaxed them, and then, with every mass set to 25 u, melted the middle of the stack at 5000 K, held it at 3200 K for 4.5 ps, cooled it to 1400 K in 9 ps and then to 100 K, and relaxed it. r²SCAN in our DFT code at 500 eV (PAW, Γ point, dipole correction) then relaxed it for up to 12 steps, towards 0.12 eV/Å. Atoms tagged 0 stayed where the potentials put them, and those tagged 2 moved as one body. The undoped stacks' and crystalline oxides' values were calculated beforehand in our DFT code, with the same PAW files. A threshold shift is the vacuum step of a blank, which is the same stack with a layer of HfO₂, less this stack's. The learned potential is poor for open 4f shells, so it melted Y in place of Dy, and only the DFT relaxation tells the two apart. There Dy is trivalent, with its 4f electrons held in the core, so their levels are left out of the gap.", "check_against_measurements": "This method missed its check: for six elements, differences between mean shifts were 0.32 V off, where 0.25 was allowed and predicting no change gives 0.44. That supports a large change's direction, and not its size. The other quantities are unchecked. No measured shift was compared for B. Measured with Dy alone, in other stacks: about −0.25 V from a 1 nm cap, of which an unknown share reached the interface (Van Elshocht et al., Journal of Vacuum Science and Technology B 27, 209, 2009).", "limits": "There is no silicon channel, gate metal or fixed charge, and the layer was put at the interface by hand. The potentials have no explicit long-range electrostatics. PET-MAD's energies favour large dipoles more than r²SCAN's do, so it probably exaggerates differences between layers. The slab's free faces can set its gap. The melt's height is fixed by an assumed volume for each oxide, which the added thickness mostly repeats.", "note": "This is one small glass. Its step scatters from glass to glass by 0.6 to 1.2 V, depending on the layer, so only the mean of many is a prediction. A state's shares are as our DFT code divides it among the atoms, and another division would give other shares.", "caution": "Some of these results are doubtful; see the notes after them.", "zero_of_the_shifts": "The blank only adds HfO₂ to HfO₂, which should shift nothing, yet its vacuum step lies 0.26 ± 0.05 V from that of the stack with no layer, for an unknown cause. So the zero of these shifts is unsure by about that much, and those from the blank were mostly more negative than the measured ones.", "threshold_shift_of_all_cells_V": {"mean": -0.361, "standard_error": 0.077, "cells": 128, "mean_from_the_stack_with_no_layer": -0.097}, "r2SCAN": {"vacuum_step_hafnia_less_silica_eV": -1.452, "slab_gap_eV": 3.949, "highest_filled_state_shares": {"Si": 0.0, "O": 0.94, "Hf": 0.04, "Dy": 0.02, "B": 0.0}, "lowest_empty_state_shares": {"Si": 0.0, "O": 0.4, "Hf": 0.6, "Dy": 0.0, "B": 0.0}, "threshold_shift_V": -0.153, "largest_force_left_eV_per_angstrom": 0.077, "dopants": {"B": {"effective_coordination_number": 2.98, "oxygen_bond_angstrom": 1.379, "share_of_its_oxygens_on_Si": 0.42, "share_of_its_oxygens_on_Hf": 0.58}, "Dy": {"effective_coordination_number": 6.17, "oxygen_bond_angstrom": 2.304, "share_of_its_oxygens_on_Si": 0.23, "share_of_its_oxygens_on_Hf": 0.86}}, "Si_O_Si_bridges": 43, "oxygens_on_one_Si": 10, "O_O_bonds": 0}, "structure_from_the_learned_potentials": {"cell_angstrom": [10.5, 10.5, 29.0], "elements": "Si Si O O Si O O Si O Si Si Si O O O O Si Si O O O O Si O O O O O Si O Si O O O O O Si O Si O Si O O O O O O O O O Si O Si Si Si Si O Si O O O O O Si Si O O O O O O Si O Hf O Hf O O O O O O O O O Hf O Hf Hf O O O O O O Hf Hf O Hf Hf O O O O O O Hf Hf O Hf Hf Hf O O Hf O Hf O O Hf O Hf O O Hf Hf O Hf O O O O O O Hf O O O O Hf O Hf O O O Dy Dy O B B O O O O O B B O Dy O Dy O O O", "tags": "01100001000110100010110101011010010101101011100000010111000111101101010122212111112121121221121211112112222111212221222222221211222111221122111111111111111111111111", "positions_angstrom": [[4.136, 7.156, 6.403], [7.541, 0.976, 12.174], [7.818, 2.058, 11.017], [8.192, 3.64, 8.722], [0.783, 10.255, 6.055], [3.46, 0.611, 9.087], [5.888, 6.121, 8.622], [4.493, 6.28, 11.705], [10.328, 5.417, 8.0], [1.398, 2.364, 6.549], [1.23, 7.497, 5.974], [8.567, 7.176, 14.425], [7.261, 7.731, 15.088], [1.045, 3.868, 6.125], [2.554, 2.862, 10.064], [9.166, 0.664, 8.92], [3.33, 0.616, 7.48], [4.938, 7.411, 9.019], [5.961, 5.762, 12.169], [4.761, 0.127, 6.941], [2.146, 2.35, 17.605], [7.038, 1.564, 17.967], [5.347, 4.935, 7.6], [3.353, 0.843, 11.623], [4.253, 4.158, 8.509], [9.484, 6.424, 15.628], [7.31, 9.97, 7.156], [1.412, 6.832, 9.977], [7.385, 5.119, 12.524], [4.71, 5.647, 6.284], [8.521, 3.323, 10.281], [0.608, 2.029, 7.93], [0.932, 1.259, 5.42], [1.045, 0.729, 10.192], [3.703, 7.352, 7.962], [3.732, 5.031, 11.004], [5.804, 9.42, 7.224], [5.001, 2.763, 10.844], [9.937, 9.608, 12.874], [8.168, 1.87, 6.775], [10.458, 1.568, 9.33], [9.794, 10.191, 6.651], [4.751, 2.03, 13.484], [6.024, 0.492, 11.855], [3.675, 6.963, 12.884], [0.265, 6.257, 5.531], [1.03, 7.616, 7.604], [5.348, 8.243, 6.156], [2.071, 10.156, 7.073], [5.714, 8.797, 8.728], [7.937, 3.423, 7.148], [10.075, 2.862, 10.225], [8.584, 0.428, 7.398], [2.57, 1.243, 10.268], [3.916, 3.748, 10.064], [0.318, 7.345, 11.103], [6.418, 3.913, 6.971], [10.377, 4.962, 6.438], [2.784, 7.264, 5.546], [4.622, 7.423, 10.572], [0.605, 6.546, 12.467], [9.647, 8.424, 14.043], [4.888, 0.448, 15.313], [0.256, 6.779, 8.769], [4.789, 1.55, 11.929], [8.364, 6.256, 13.136], [2.973, 2.084, 6.85], [9.625, 7.242, 9.891], [0.846, 8.879, 5.204], [8.162, 4.592, 11.2], [8.918, 4.305, 6.193], [1.674, 0.105, 14.576], [3.472, 0.35, 23.732], [10.092, 7.348, 22.268], [5.958, 2.099, 21.968], [0.906, 5.526, 19.463], [5.956, 5.598, 21.976], [7.324, 7.365, 19.542], [7.586, 1.614, 13.677], [2.531, 5.63, 18.11], [2.082, 7.088, 20.076], [1.943, 7.495, 15.987], [0.707, 9.097, 21.976], [10.298, 5.762, 17.768], [0.705, 5.599, 21.982], [1.98, 7.067, 13.836], [0.348, 0.227, 13.63], [2.179, 2.099, 23.36], [5.603, 9.294, 19.42], [8.721, 3.847, 23.737], [8.682, 2.104, 21.773], [8.73, 8.219, 17.674], [5.966, 9.407, 17.375], [3.434, 2.106, 21.776], [9.724, 2.058, 18.236], [10.092, 3.848, 22.265], [3.263, 2.314, 19.733], [2.172, 3.993, 19.933], [6.988, 0.515, 16.311], [8.301, 1.72, 19.559], [5.957, 9.098, 21.973], [7.188, 3.984, 13.668], [9.939, 4.274, 20.131], [3.433, 9.096, 21.78], [3.47, 3.848, 23.735], [8.679, 5.597, 21.78], [2.178, 5.597, 23.365], [2.285, 9.044, 19.835], [0.598, 9.256, 18.536], [8.964, 8.854, 19.517], [2.178, 9.097, 23.364], [0.746, 0.888, 18.126], [8.721, 0.351, 23.727], [8.719, 7.348, 23.738], [7.427, 9.097, 23.361], [5.27, 5.583, 18.091], [10.095, 0.349, 22.26], [6.28, 3.847, 23.786], [3.429, 5.597, 21.778], [7.429, 2.099, 23.357], [3.469, 7.347, 23.733], [4.845, 0.349, 22.262], [6.282, 0.35, 23.786], [1.029, 3.847, 23.792], [3.921, 5.668, 19.608], [7.427, 5.597, 23.363], [7.447, 3.71, 19.502], [8.303, 5.512, 19.686], [1.032, 0.349, 23.786], [1.029, 7.35, 23.796], [6.279, 7.349, 23.789], [2.317, 5.343, 14.616], [7.402, 10.212, 19.665], [1.993, 0.678, 19.719], [4.841, 3.848, 22.261], [8.681, 9.094, 21.778], [4.709, 3.839, 20.162], [4.765, 7.485, 20.166], [0.707, 2.1, 21.973], [4.842, 7.346, 22.262], [4.4, 2.214, 18.013], [3.253, 5.731, 16.278], [9.912, 7.084, 20.149], [9.813, 0.306, 20.113], [2.775, 1.287, 14.506], [6.642, 7.246, 17.105], [10.366, 8.644, 16.426], [6.864, 2.621, 15.624], [3.408, 2.753, 17.192], [9.273, 5.822, 16.898], [8.025, 5.41, 17.346], [0.228, 8.892, 11.662], [8.762, 10.398, 16.162], [4.696, 0.371, 20.185], [1.235, 0.013, 16.185], [7.173, 2.778, 14.311], [4.165, 1.248, 14.467], [3.831, 3.715, 16.347], [3.75, 9.057, 16.208], [8.585, 10.246, 12.267], [6.178, 3.597, 17.614], [3.58, 9.109, 18.412], [2.41, 9.21, 14.212], [4.635, 7.142, 16.01]]}, "structure_after_r2SCAN": {"cell_angstrom": [10.5, 10.5, 29.0], "elements": "Si Si O O Si O O Si O Si Si Si O O O O Si Si O O O O Si O O O O O Si O Si O O O O O Si O Si O Si O O O O O O O O O Si O Si Si Si Si O Si O O O O O Si Si O O O O O O Si O Hf O Hf O O O O O O O O O Hf O Hf Hf O O O O O O Hf Hf O Hf Hf O O O O O O Hf Hf O Hf Hf Hf O O Hf O Hf O O Hf O Hf O O Hf Hf O Hf O O O O O O Hf O O O O Hf O Hf O O O Dy Dy O B B O O O O O B B O Dy O Dy O O O", "tags": "01100001000110100010110101011010010101101011100000010111000111101101010122212111112121121221121211112112222111212221222222221211222111221122111111111111111111111111", "positions_angstrom": [[4.136, 7.156, 6.403], [7.396, 1.018, 12.148], [7.706, 2.063, 10.971], [8.192, 3.64, 8.722], [0.783, 10.255, 6.055], [3.46, 0.611, 9.087], [5.888, 6.121, 8.622], [4.331, 6.282, 11.656], [10.328, 5.417, 8.0], [1.398, 2.364, 6.549], [1.23, 7.497, 5.974], [8.257, 7.295, 14.317], [6.967, 7.948, 14.929], [1.045, 3.868, 6.125], [2.485, 2.857, 9.985], [9.166, 0.664, 8.92], [3.33, 0.616, 7.48], [4.938, 7.411, 9.019], [5.739, 5.639, 12.149], [4.761, 0.127, 6.941], [1.547, 2.41, 17.393], [6.486, 1.631, 17.896], [5.347, 4.935, 7.6], [3.241, 0.892, 11.626], [4.253, 4.158, 8.509], [9.085, 6.453, 15.524], [7.31, 9.97, 7.156], [1.346, 6.883, 10.016], [7.214, 5.117, 12.487], [4.71, 5.647, 6.284], [8.465, 3.323, 10.287], [0.608, 2.029, 7.93], [0.932, 1.259, 5.42], [1.008, 0.712, 10.167], [3.703, 7.352, 7.962], [3.533, 5.085, 10.908], [5.804, 9.42, 7.224], [4.892, 2.844, 10.879], [9.744, 9.646, 12.791], [8.168, 1.87, 6.775], [10.436, 1.585, 9.328], [9.794, 10.191, 6.651], [4.542, 2.144, 13.489], [5.866, 0.571, 11.885], [3.477, 7.019, 12.768], [0.265, 6.257, 5.531], [1.03, 7.616, 7.604], [5.348, 8.243, 6.156], [2.071, 10.156, 7.073], [5.714, 8.797, 8.728], [7.937, 3.423, 7.148], [10.019, 2.846, 10.263], [8.584, 0.428, 7.398], [2.522, 1.245, 10.232], [3.818, 3.778, 10.035], [0.165, 7.373, 11.064], [6.418, 3.913, 6.971], [10.377, 4.962, 6.438], [2.784, 7.264, 5.546], [4.614, 7.432, 10.563], [0.352, 6.561, 12.43], [9.398, 8.515, 13.993], [4.724, 0.507, 15.243], [0.256, 6.779, 8.769], [4.646, 1.635, 11.95], [8.082, 6.372, 13.029], [2.973, 2.084, 6.85], [9.548, 7.241, 9.811], [0.846, 8.879, 5.204], [8.05, 4.586, 11.199], [8.918, 4.305, 6.193], [1.425, 0.135, 14.476], [2.971, 0.407, 23.53], [9.59, 7.404, 22.066], [5.457, 2.155, 21.766], [0.411, 5.57, 19.337], [5.454, 5.654, 21.774], [6.837, 7.412, 19.286], [7.487, 1.647, 13.659], [1.954, 5.683, 17.931], [1.604, 7.145, 19.9], [1.566, 7.505, 15.856], [0.205, 9.153, 21.774], [9.554, 5.729, 17.776], [0.203, 5.655, 21.78], [1.783, 7.107, 13.724], [0.125, 0.314, 13.505], [1.678, 2.155, 23.158], [5.146, 9.319, 19.281], [8.219, 3.903, 23.535], [8.18, 2.16, 21.571], [8.3, 8.193, 17.433], [5.595, 9.477, 17.234], [2.933, 2.162, 21.574], [9.237, 2.332, 18.181], [9.59, 3.904, 22.063], [2.694, 2.322, 19.528], [1.683, 4.057, 19.782], [6.766, 0.561, 16.338], [7.823, 1.842, 19.424], [5.455, 9.154, 21.771], [7.086, 4.016, 13.676], [9.447, 4.309, 20.004], [2.931, 9.152, 21.578], [2.968, 3.904, 23.533], [8.177, 5.654, 21.578], [1.676, 5.653, 23.163], [1.818, 9.118, 19.64], [0.119, 9.231, 18.416], [8.487, 8.91, 19.263], [1.676, 9.153, 23.162], [0.046, 0.942, 17.89], [8.219, 0.407, 23.525], [8.218, 7.404, 23.536], [6.926, 9.153, 23.159], [4.639, 5.669, 17.791], [9.594, 0.405, 22.058], [5.778, 3.903, 23.584], [2.928, 5.654, 21.576], [6.927, 2.155, 23.155], [2.968, 7.404, 23.531], [4.343, 0.405, 22.06], [5.78, 0.406, 23.584], [0.528, 3.903, 23.59], [3.382, 5.717, 19.427], [6.925, 5.653, 23.161], [6.939, 3.824, 19.298], [7.865, 5.579, 19.44], [0.53, 0.405, 23.584], [0.528, 7.406, 23.594], [5.777, 7.405, 23.587], [2.135, 5.39, 14.474], [6.928, 10.25, 19.494], [1.449, 0.707, 19.455], [4.34, 3.904, 22.059], [8.18, 9.15, 21.576], [4.208, 3.885, 19.904], [4.292, 7.496, 19.982], [0.206, 2.156, 21.771], [4.34, 7.402, 22.06], [3.813, 2.142, 17.815], [2.918, 5.817, 16.208], [9.421, 7.162, 19.974], [9.327, 0.385, 19.854], [2.578, 1.279, 14.5], [6.183, 7.314, 16.885], [10.127, 8.568, 16.361], [6.617, 2.617, 15.58], [2.831, 2.755, 17.015], [8.682, 5.846, 16.736], [7.401, 5.426, 17.012], [0.067, 8.919, 11.615], [8.691, 10.671, 16.646], [4.185, 0.397, 19.997], [0.932, -0.029, 16.046], [7.024, 2.8, 14.296], [3.972, 1.309, 14.437], [3.345, 3.751, 16.252], [3.441, 9.225, 16.083], [8.386, 10.248, 12.184], [5.571, 3.625, 17.492], [3.159, 9.111, 18.244], [2.161, 9.253, 14.076], [4.235, 7.298, 15.774]]}, "notes_on_the_results": {"known_limit": "Where our DFT code holds a lanthanide's 4f shell in the core, it uses pslibrary's PAW files with an added f projector. That projector was set by agreement with VASP, so a repeat in VASP isn't wholly independent. "}, "run_times": ["melt and quench of 2 cells with the learned potential PET-MAD, 64 runs (164 atoms): 2,063 to 5,415 s each on 4 vCPUs (AMD EPYC, Intel Xeon).", "r²SCAN relaxation in our DFT code, 128 runs (164 atoms): 121 to 945 s each on 16 vCPUs (AMD EPYC, Intel Xeon).", "HSE06 single point in our DFT code, 4 runs (164 atoms): 488 to 1,310 s each on 16 vCPUs (AMD EPYC, Intel Xeon)."]}